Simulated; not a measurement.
{"material": "amorphous Al₅₉Y₂₉Hf₁₂ oxide", "nominal_atomic_percent": {"Al": 23.05, "Hf": 4.69, "O": 60.94, "Y": 11.33}, "how_its_cells_were_made": "The learned potential PET-MAD-S 1.6 cooled 6 melts of about 100 atoms (starting temperature 3600 to 4100 K) at 78 to 90 K/ps, with its pressure corrected to DFT's, to 45% of their starting temperature, and then to 300 K in a few ps. VASP, in r²SCAN+rVV10 without spin, then relaxed each glass's atoms and volume at 0 K. Springs kept the hot anions from pairing. So fast a quench leaves more disorder than a real glass has, and the composition may really crystallise or unmix.", "cells": 6, "density": {"method": "The volume that VASP's r²SCAN+rVV10 gave after the learned potential's quench.", "known_error": "It was 4% from the measured density (root mean square) in 45 oxide glasses and dense films.", "g_per_cm3": 4.71}, "thermal_conductivity": {"method": "Calculated by the harmonic theory of Allen and Feldman, in r²SCAN+rVV10 without spin, by our plane-wave PAW DFT code. That relaxed each cell's atoms again at its volume, to 0.003 eV/Å, and found its force constants by perturbation theory, at 500 eV and Γ. They were interpolated to 4×4×4 wavevectors, with the long-ranged forces of the Born charges. A mode's diffusivity sums its couplings to the others by the heat flux, and we gave that sum's delta function a Gaussian's standard deviation of 1.3 meV, which is four spacings of the lower half of the modes. The modes have Bose–Einstein statistics, and the structure is frozen at every temperature. Anharmonicity, the long free paths of sound waves, any electrons' heat and a film's interfaces are left out.", "known_error": "It usually reads low, and it failed its check on films. For about 55 bulk oxide glasses at room temperature, it gave a median 0.8 of the measured value, and 0.65 to 1.1 for eight in ten. About a quarter of those were measured as diffusivities, which we multiplied by our own heat capacities. For 19 oxide and nitride films the median was 0.8 too, but that range was 0.5 to 1.6, and it predicted the changes between one laboratory's films no better than assuming none. In–Zn and In–Ga–Zn oxides read 0.45 to 0.75, and no oxide of Hf or Zr could be checked. Other temperatures are nearly unchecked, and the cold values can be much lower still, as Si₃N₄'s was at 100 K.", "numerical_tests": "In tests on three to fourteen oxide cells each, other k-points, a higher cutoff or HSE06 moved the value at 300 K by under 2%. Twice the atoms moved Al₂O₃'s by 2%, and SiO₂'s by −1 ± 8%. VASP's force constants, with our own sum, agreed within 3% in two cells.", "at_300_k_w_per_m_k": 0.976, "its_standard_error_over_the_cells": 0.02, "by_cell_at_300_k_w_per_m_k": {"1": 0.943, "2": 0.905, "3": 0.96, "4": 1.04, "5": 0.989, "6": 1.02}, "thermal_diffusivity_at_300_k_mm2_per_s": 0.407, "by_temperature_w_per_m_k": {"100 K": 0.422, "150 K": 0.625, "200 K": 0.78, "250 K": 0.893, "300 K": 0.976, "400 K": 1.08, "500 K": 1.14, "600 K": 1.18}}, "minimum_thermal_conductivity": {"method": "Cahill and Pohl's formula, for comparison, with the speeds of sound from Voigt's averages of VASP's r²SCAN+rVV10 elastic constants. For those a learned potential proposed how the ions follow a strain.", "known_error": "For about 75 oxides and nitrides, the value at 300 K was a median 1.0 times the measured one, and 0.7 to 1.6 for eight in ten. Such cells' Young's moduli average about a fifth under the measured ones, so the speeds are probably a tenth low.", "longitudinal_and_transverse_speeds_km_per_s": [6.14, 3.27], "at_300_k_w_per_m_k": 1.1, "at_high_temperature_w_per_m_k": 1.3}, "thermodynamics": {"method": "Our harmonic sums over the same r²SCAN+rVV10 modes of our DFT code, at constant volume.", "known_error": "They weren't checked against measurements. They leave out anharmonicity, expansion, the glass transition and the configurational entropy.", "heat_capacity_j_per_g_k": {"100 K": 0.181, "150 K": 0.291, "200 K": 0.383, "250 K": 0.454, "300 K": 0.509, "400 K": 0.583, "500 K": 0.626, "600 K": 0.653}, "vibrational_entropy_at_300_k_j_per_k_and_mole_of_atoms": 16.6, "zero_point_energy_mev_per_atom": 78.9}, "vibrations": {"method": "Our sums over the same harmonic r²SCAN+rVV10 modes and Allen–Feldman diffusivities of our DFT code, with the cells pooled. A participation ratio is 1 where all atoms share a mode's energy equally.", "known_error": "They weren't checked against measurements. In four cells of various glasses, VASP's wavenumbers agreed within about 5 cm⁻¹ (root mean square). So small a cell describes the lowest band poorly, and overstates a localised mode's participation ratio.", "columns": ["per cent of the modes", "their mean diffusivity in mm²/s", "per cent of the conductivity at 300 K", "their mean participation ratio at Γ", "per cent of the infrared intensity at Γ, by the Born charges of every cell"], "by_wavenumber_per_cm": {"0 to 100": [5.5, 0.724, 13.7, 0.17, 0.9], "100 to 200": [15.1, 0.464, 23.4, 0.29, 4.5], "200 to 300": [15.6, 0.416, 20.1, 0.45, 10.6], "300 to 400": [14.7, 0.397, 16.2, 0.45, 14.5], "400 to 500": [13.2, 0.364, 11.6, 0.39, 16.9], "500 to 600": [10.4, 0.314, 6.7, 0.34, 13.5], "600 to 700": [8.8, 0.255, 3.7, 0.28, 13.9], "700 to 800": [9.5, 0.238, 3.0, 0.25, 15.9], "800 to 900": [6.0, 0.232, 1.5, 0.16, 7.6], "900 to 1000": [1.1, 0.166, 0.1, 0.06, 1.4], "1000 to 1100": [0.1, 0.024, 0.0, 0.02, 0.2], "1100 to 1200": [0.1, 0.011, 0.0, 0.02, 0.1]}}, "dielectric_response": {"method": "Perturbation theory in r²SCAN+rVV10 by our DFT code, on a shifted 2×2×2 mesh, with the ions' part from the harmonic modes at Γ. One soft mode can dominate that part in a cell, so these are medians over every cell.", "known_error": "These weren't themselves checked against measurements. In 356 oxide cells both constants were a median 2% above those of a method in VASP, whose static constant erred by about 25% against measured oxides. That one was 1.6 to 1.8 times too high for five of nine films with much La or Zr, and only 0.4 to 0.6 of the four highest measured constants, those of Nb₂O₅, SrTa₂O₆, LaLuO₃ and a bismuth borate.", "electronic_dielectric_constant": 3.31, "static_dielectric_constant": 13.1, "mean_born_charges_e": {"Al": 2.75, "Hf": 4.59, "O": -2.07, "Y": 3.68}}, "run_times": ["r²SCAN+rVV10 relaxation, perturbation theory with a field and Allen–Feldman sums in our DFT code, 6 runs (97 to 102 atoms): 376 to 476 s each on 16 vCPUs (AMD EPYC)."]}